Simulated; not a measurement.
{"formula": "FrCoVF6", "space_group": "C2/m", "property": "effective masses", "method": {"name": "r²SCAN+U without spin–orbit coupling or phonons, as the bare bands' conductivity masses, averaged over each edge's carriers at 300 K", "program": "The DFT code and BoltzTraP2 26.3.1"}, "notes": ["A carrier's mass is the harmonic mean over directions.", "The distance to the next band is the least at one k-point, among the states within 0.1 eV of the edge.", "A density-of-states mass is that of one band with both spins which would hold as many carriers.", "The moments are held in their order, which a real crystal may have lost at 300 K. Another order, even of nearly the same energy, can halve or double a heavy mass.", "Values are capped at 50 mₑ. A heavier mass is only rough, and the interpolation's noise can make it far too light.", "These masses can depend strongly on the U, and with the same U two codes differed by a quarter in one of our tests. Real carriers in such a crystal may hop as small polarons, which are left out.", "Coordinates of k are in the reciprocal axes of the conventional cell.", "The remaining notes are on the crystal's structure and ground state.", "Nearly all the compounds of Fr from which the hull is built are copies of like elements' compounds, so a missing competing phase is likelier than usual.", "In our tests on five chlorides and bromides, the gap in r²SCAN with a U was up to 1.5 eV too narrow. We have tested no fluoride, whose gap may be several eV too narrow.", "r²SCAN+U can choose the wrong magnetic order, or give one to a crystal that really has none.", "With a U, an order of the d orbitals can distort a crystal far more than it really does."], "caution": "Some of these results are doubtful; see the notes after them.", "structure": {"cell": {"a": 12.878, "b": 7.361, "c": 7.492, "beta": 125.45}, "sites": [["Fr", "4i", 0.3782, 0, 0.631], ["Co", "4e", 0.25, 0.25, 0], ["V", "2a", 0, 0, 0], ["V", "2c", 0, 0, 0.5], ["F", "4i", 0.0645, 0, 0.3144], ["F", "4i", 0.3233, 0, 0.0681], ["F", "8j", 0.1224, 0.1856, 0.0711], ["F", "8j", 0.1224, 0.1857, 0.6738]], "relaxed_in": "r²SCAN+U (U = 2.3 eV on Co and 1 eV on V)", "starting_structure": "a guess, made by putting other elements into another crystal's structure, with its cell estimated from like compounds, by learned potentials and a fit to DFT's volumes"}, "values": {"electron_mass_mₑ": "over 50", "electron_masses_by_direction_mₑ": {"at 13° from [10−1]": "over 50", "across that direction": "over 50"}, "electron_density_of_states_mass_mₑ": 24, "effective_density_of_conduction_states_at_300_K_per_cm3": 2.9e+21, "conduction_bottom_at": "zone-boundary point k = (0.5, 0.5, 0)", "distance_to_the_next_conduction_band_of_its_spin_eV": 0.01, "distance_to_the_conduction_bottom_of_the_other_spin_eV": 1.27, "hole_mass_mₑ": 5.9, "hole_masses_by_direction_mₑ": {"along c": 2.0, "along b": "over 50", "normal to the bc plane": "over 50"}, "hole_density_of_states_mass_mₑ": 7.7, "effective_density_of_valence_states_at_300_K_per_cm3": 5.3e+20, "valence_top_at": "zone-boundary point k = (1, 0, 0)", "distance_to_the_next_valence_band_of_its_spin_eV": 0.16, "distance_to_the_valence_top_of_the_other_spin_eV": 1.2}, "ground_state": {"method": "r²SCAN+U", "program": "dft", "energy_above_hull_meV_per_atom": 0, "magnetic_order": "ferrimagnetic"}, "notes_on_the_results": {"notes": ["Electrons, whose edge lies at the zone-boundary point k = (0.5, 0.5, 0): 190 mₑ at 13° from [10−1] and 310 across that direction, with a harmonic mean of 250. Their density-of-states mass, that of one band with both spins which would hold as many carriers as all their valleys do, is 23.7 mₑ. At the edge's own wavevector, the next band of its spin lies 0.04 eV higher. Among the states within 0.1 eV of the edge, that vertical distance falls to about 0.01 eV. The other spin's edge lies about 1.27 eV higher.", "Holes, whose edge lies at the zone-boundary point k = (1, 0, 0): 2.01 mₑ along c, 190 along b and 530 normal to the bc plane, with a harmonic mean of 5.94. Their density-of-states mass, that of one band with both spins which would hold as many carriers as all their valleys do, is 7.66 mₑ. At the edge's own wavevector, the next band of its spin lies 0.26 eV lower. Among the states within 0.1 eV of the edge, that vertical distance falls to about 0.16 eV. The other spin's edge lies about 1.20 eV lower.", "HSE06 puts the conduction bottom at Γ, so the electrons' masses may differ from these.", "HSE06 puts the valence top at Γ, so the holes' masses may differ from these.", "The gap of these bands, 1.65 eV, is well under HSE06's, 3.42, but HSE06 can overstate the gaps of such compounds, so either may be the nearer.", "The remaining notes are on the crystal's structure and ground state.", "The crystal's relaxation began in space group Imma with 18 atoms in the primitive cell, and didn't keep that symmetry."], "on_the_method": {"known_error": "We have no test on magnets or on bands as narrow as its electrons' and holes', whose masses depend strongly on the functional and the U, and whose real carriers often hop as small polarons."}}, "run_times": {"this_property": ["r²SCAN+U single point with band energies, 6 runs (18 atoms, 128 k-points, spin-polarised): from 52 s (bands at 296 k-points) to 2.8 min (bands at 320 k-points) on 16 vCPUs, summing to 10 min.", "BoltzTraP2, band interpolation and Boltzmann transport (18 atoms, 6 bands, 403 irreducible k-points): 5 s on 4 vCPUs (AMD EPYC).", "Together these used 2.7 vCPU-hours."]}}